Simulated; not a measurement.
{"formula": "La12ScIn3", "space_group": "P4/mmm", "property": "magnetic moments under pressure", "method": {"name": "r²SCAN, from cells of slightly less and more volume with the shape and atoms relaxed, at 0 K", "program": "dft", "known_error": "In our tests of r²SCAN on three strongly magnetic metals, the net moment's fall with pressure was within 12% of the measured one in two of them, but three times too small in YFe₂, and in 29 crystals whose d ln m/d ln V was 1 or more, another meta-GGA found no magnetic order in half, and typically differed by a factor of two in the rest."}, "notes": ["The remaining notes are on the crystal's structure and ground state.", "r²SCAN can give a metal moments that are too large, or that the real one lacks, and can choose the wrong order."], "caution": "Some of these results are doubtful; see the notes after them.", "values": {"log_moment_slope_with_log_volume": 8.76, "hydrostatic_bulk_modulus_GPa": 33.9}, "structure": {"cell": {"a": 5.099, "c": 20.455}, "sites": [["La", "1a", 0, 0, 0], ["La", "1b", 0, 0, 0.5], ["La", "2g", 0, 0, 0.2513], ["La", "4i", 0, 0.5, 0.1274], ["La", "4i", 0, 0.5, 0.376], ["Sc", "1c", 0.5, 0.5, 0], ["In", "1d", 0.5, 0.5, 0.5], ["In", "2h", 0.5, 0.5, 0.2535]], "relaxed_in": "r²SCAN", "starting_structure": "a calculated one from the Alexandria database"}, "ground_state": {"method": "r²SCAN", "program": "dft", "energy_above_hull_meV_per_atom": 22, "magnetic_order": "ferrimagnetic"}, "notes_on_the_results": {"notes": ["With 2% less and more volume (steps of 0.02 in ln V), and the shape and atoms relaxed, in the same magnetic order, the pressure changes by +0.71 and −0.65 GPa, which is a bulk modulus of 33.9 GPa. Each 1% of volume changes a by 0.36% and c by 0.29%.", "The integral of the spin density's size, which is 0.22 μB per atom, changes by −17.84% when squeezed and by +17.18% when stretched, so d ln m/d ln V is 8.76. The net moment changes by −0.181 and +0.224 μB per formula unit.", "Its elastic constants didn't settle whether the structure is mechanically stable, and these results are for it with its symmetry kept."]}, "run_times": {"this_property": ["r²SCAN relaxation in a fixed cell, 6 runs (32 atoms, 100 k-points, spin-polarised): from 6.0 min (1 step) to 21 min (4 steps) on 16 vCPUs, summing to 62 min."]}}